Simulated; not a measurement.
{"formula": "SbO2F", "space_group": "Cc", "property": "point defect", "of": {"defect": "F on O's site", "site": ["O", "4a", 0.0665, 0.0781, 0.7489]}, "method": {"name": "DD-RSH-CAM supercell at one k-point, with the atoms held where r²SCAN left them after a search in PBEsol, and corrected for its size", "program": "Our DFT code for the hybrid's energies, with VASP 6.6.1 for the search and the defect's orbitals, our DFT code for the band gap and the permittivities, and pydefect 0.10.1 for the correction", "known_error": "This sort of defect wasn't checked systematically, but donors' levels deeper than 0.1 eV were 0.4 eV from measured ones on average, and anion vacancies' 0.2 eV. Those checks against measurement, and any on this hybrid's levels in the notes, took its energies from VASP, and weren't repeated with our DFT code's, which are used here."}, "notes": ["Charges from +1 to −1 were calculated, in a supercell of 64 atoms whose images lie 10.1 Å apart. There, at one mean-value k-point, away from Γ, VASP relaxed twelve defect structures with PBEsol, and then, with r²SCAN, the best at each charge that the defect held. A relaxation stops, often at its first step in the second functional, once it is predicted to gain under 4 meV more in the first or 8 meV in the second, and that gain is counted. One that runs out of steps may have up to 50 meV left. The size correction (after Kumagai and Oba) uses a static permittivity of 8.8 to 14.1 by axis. Of two sites it is on the one that is lowest at a charge of +1, by 0.13 eV in PBEsol. Its other charges were started only there, and on another site its levels may differ.", "Only the nearest neighbours are listed, so longer bonds may be left out.", "The remaining notes are on the crystal's structure and ground state.", "The gap in r²SCAN is typically 20 to 30% too narrow, by our tests."], "caution": "Some of these results are doubtful; see the notes after them.", "structure": {"cell": {"a": 8.618, "b": 5.17, "c": 5.468, "beta": 124.58}, "sites": [["Sb", "4a", 0, 0.2185, 0], ["O", "4a", 0.0665, 0.0781, 0.7489], ["O", "4a", 0.2403, 0.3804, 0.2622], ["F", "4a", 0.4315, 0.0559, 0.7495]], "relaxed_in": "r²SCAN", "starting_structure": "a calculated one from the Materials Project"}, "values": {"host_band_gap_eV": 4.94, "stable_charges": [1, 0, -1], "further_charges_may_be_stable": true, "transition_levels": [{"charges": "+1/0", "above_valence_band_eV": 4.89, "below_conduction_band_eV": 0.05, "kind": "shallow donor"}, {"charges": "0/-1", "above_valence_band_eV": 4.94, "below_conduction_band_eV": 0.0}]}, "ground_state": {"method": "r²SCAN", "program": "our DFT code", "energy_above_hull_meV_per_atom": 24, "magnetic_order": "none"}, "notes_on_the_results": {"notes": ["VASP then ran DD-RSH-CAM on three of the defect's structures and on the perfect cell, with the atoms held. Those are the states that were stable in r²SCAN or might become so, and the hybrid hasn't tested any other charge. The valence-band top is the perfect cell's highest level, moved by r²SCAN's step from its k-point to the true top, and the gap of 4.9 eV is DD-RSH-CAM's by our DFT code. These values leave out spin–orbit coupling, which hardly changes the ground state's gap. DD-RSH-CAM's share of exact exchange falls from 100% at short range to 28% at long range, which is the inverse of the crystal's electronic permittivity, and is half way between at 0.3 Å. Our DFT code then ran each of VASP's DD-RSH-CAM supercells again, with its own PAW files, starting from VASP's spins, and sought no other spin. The hybrid's energies and forces, the potentials for its size corrections and the perfect cell's levels are all our DFT code's. VASP's runs give only the shapes and heights of the defect's orbitals, which decide whether a state counts, and the atoms' shares of the spin.", "As the Fermi level rises through the gap, the defect's charge goes from +1 to 0, then −1. (+1/0) is shallow: no deeper state of its electron was found, and a hydrogen-like model with a calculated band mass of 0.48 free-electron masses binds it by roughly 0.05 eV. (0/−1) lies 4.94 eV above the valence-band top and 0.00 eV below the conduction-band bottom.", "Counting from the valence-band top, the study from r²SCAN's energies, in HSE06's gap of 3.2 eV, has (+1/0) at 3.03 eV. That puts (+1/0) 0.21 eV below HSE06's conduction-band bottom. That study's energy at a charge of 0 isn't plain r²SCAN's, whose self-interaction tends to spread a carrier. The trapped electron's energy is taken from its orbital, as calculated in the same structure without that carrier. Not all of that study's levels are settled. That study's figures are by VASP.", "At a charge of +1, it has 2 Sb at 2.04 Å, where O had 2 Sb at 1.91 Å. At a charge of −1, it has 2 Sb at 1.96 to 2.20 Å, where O had 2 Sb at 1.91 Å.", "At a charge of −1, DD-RSH-CAM leaves a force of 1.3 eV/Å, net of any in the perfect cell, on an atom, so that state might gain up to some tenths of an eV by relaxing.", "At a charge of −1 the extra electrons spread widely from each of the search's usual starting structures that settled in PBEsol, whose conduction band lies too low. So four distorted starting structures were relaxed again at a k-point where that band lies 0.60 eV higher. The lowest structure that kept those electrons localised was relaxed in r²SCAN at the usual k-point, and kept them there too.", "No starting structure put a second electron into the first one's distortion, so a state with two may lie lower than any here, which would deepen its level or add one.", "A shallow level's depth isn't the hybrid's own, since the model takes its mass and permittivity from the study in r²SCAN. The level (0/−1) lies so near the conduction-band bottom that the charge −1 may not be stable. In our tests on nine oxides of Zn, Cd or main-group metals, DD-RSH-CAM's gap was always wider than the measured one, by 0.7 eV on average. So this gap may be too wide, and levels may lie nearer one edge or both than is given.", "The remaining notes are on the crystal's structure and ground state.", "The crystal lies 24 meV per atom above another structure of this formula, one from our own calculations in space group P2_1/c, whose strongest bonds, judged by their lengths, form layers."]}, "run_times": {"this_property": ["Our DFT code, r²SCAN DFPT permittivity and Born charges with their ground state (8 atoms, 144 k-points, further k-points of its own for the field's response): 45 s on 4 vCPUs (Intel Xeon 6975P-C).", "Our DFT code, RPA@r²SCAN dielectric matrix at one q-point with its ground state (8 atoms, 4 k-points, 900 empty bands, 150 eV screening cutoff): 20 s on 16 vCPUs (Intel Xeon).", "Our DFT code, DD-RSH-CAM single point (8 atoms, 100 k-points): 28 s on 16 vCPUs (Intel Xeon).", "Our DFT code, DD-RSH-CAM's screened stand-in single point with band energies (8 atoms, 100 k-points, bands at 2 k-points): 61 s on 16 vCPUs (Intel Xeon).", "Our DFT code, r²SCAN single point (8 atoms, 100 k-points): 8 s on 4 vCPUs (Intel Xeon 6975P-C).", "Our DFT code, HSE06 single point with band energies (8 atoms, 100 k-points, bands at 2 k-points): 24 s on 16 vCPUs (Intel Xeon).", "Our DFT code, r²SCAN single point with band energies (8 atoms, 196 k-points, bands at 4 k-points): 11 s on 4 vCPUs (Intel Xeon).", "Our DFT code, r²SCAN DFPT Γ-point phonons, permittivity and Born charges with their ground state (8 atoms, 144 k-points, further k-points of its own for the field's response): 36 s on 16 vCPUs (Intel Xeon).", "pydefect, finite-size charge corrections, 19 runs: 2 to 4 s each on 4 vCPUs, summing to 55 s.", "Our DFT code, DD-RSH-CAM single point of a supercell, 4 runs (64 atoms, 1 k-point): from 5.7 min to 6.2 min (spin-polarised) on 4 vCPUs (Intel Xeon), summing to 24 min.", "Its runs, timed or not, include those on the perfect crystal, and the semilocal search for the defect's structures."]}}